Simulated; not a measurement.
{"material": "Sb(0001) on HfO₂(001) (baddeleyite structure)", "family": "metal films on oxides and halides", "design": {"metal": "Sb(0001)", "substrate": "HfO2(001)"}, "interface": "Sb(0001) on HfO₂(001) (baddeleyite structure)", "metal_structure": "α-arsenic", "model": "A clean film on a clean face, at 0 K. It is strained to a common cell with at least six of its atoms to a layer, and never to a smaller one or a multiple of that, even where the two lattices match, so it usually meets the face at many different sites. The work of adhesion is the work to part them, or twice the metal's surface energy if that is less. The contact angle follows from it by the Young–Dupré equation.", "method": "r²SCAN+rVV10 with PAW at 450 eV, in the DFT code. The learned potential PET-MAD searched for the face's reconstruction and the film's placing, and DFT relaxed the lowest that it found, with the ceramic's lower half held and the film's outer layers rigid. There is no dipole correction. Each material's crystal and surface energy, and an insulator's band edges, were calculated once beforehand, and aren't among this design's timed runs.", "check_against_measurements": {"summary": "The work of adhesion was compared with published wetting, mostly read at second hand (Harding 1970, Ogino 1973, Li 1992, Gladkikh 2015, and others). Nearly all is of liquid drops, whose works were divided by 0.78, the median ratio of the liquids' measured tensions to the calculated surface energies. On 46 pairs, changes were 0.73 J/m² off, against 0.84 for predicting none, but changes of substrate alone were no better than predicting none, and Fe, Co and Ni on silica came out about 1 J/m² too low. So the least change is supported only for a change of metal. A single contact angle, fitted to all pairs, does better, at 0.60. Pairs that reacted in the laboratory were left out, though some are allowed here, such as Ti on MgO. The angle was not scored, and the height and the barrier are unchecked. Three pairs that were found later, on Y₂O₃ and BaTiO₃, were missed by 0.4 to 0.6 J/m², and leave those figures nearly as they are. Only 16 of the listed crystals were compared, so the rest are unchecked, as are films of Sb, Bi and compounds.", "properties": {"work of adhesion": {"bar": "missed, with an error in a change of 0.73 J/m² where at most 0.45 was allowed, and 73% of signs right where 80% were needed", "least_change_taken_as_resolved": "0.8 J/m²"}}, "failed": {"a work of adhesion's change between two substrates": "an error in a change of 0.68 J/m², against a bar of 0.45 and 0.60 for predicting no change"}}, "known_limit": "The work to part is the strained film's, while the metal's surface energy is the unstrained one. The contact angle, the cap on the work of adhesion and any interface energy therefore mix the two, and may be biased where the strain changes the film's area by over 5%, as it does in this cell. The size of that bias wasn't calculated.", "work_of_adhesion_J_per_m2": 0.47, "work_to_part_J_per_m2": 0.47, "work_to_part_before_sides_relax_J_per_m2": 0.51, "work_to_part_by_PET_MAD_J_per_m2": 0.27, "given_back_as_sides_relax_J_per_m2": {"film": 0.02, "ceramic": 0.02}, "contact_angle_degrees": 55, "metal_surface_energy_J_per_m2": 0.3, "ceramic_surface_energy_mean_of_both_faces_J_per_m2": 2.01, "first_layer_above_highest_ceramic_atom_angstrom": 2.3, "first_layer_to_nearest_ceramic_atom": {"Sb–O": {"least_angstrom": 3.03, "mean_angstrom": 3.16, "film_atoms": 9, "film_atoms_near_the_least": 9, "near_means_within_angstrom": 0.35}, "Sb–Hf": {"least_angstrom": 3.18, "mean_angstrom": 3.48, "film_atoms": 9, "film_atoms_near_the_least": 4, "near_means_within_angstrom": 0.35}}, "in_the_top_angstrom_of_a_cell_of_the_bare_face": "2 O and 1 Hf", "area_angstrom2": 132.0, "film_principal_strains": [-0.0288, -0.0691], "angle_as_laid_between_film_shortest_in_plane_bond_and_face_shortest_repeat_degrees": 16.2, "k_mesh": [4, 2, 1], "electron_barrier_with_HSE06_edges_eV": 1.93, "ceramic_HSE06_gap_on_its_mesh_eV": 5.71, "barrier_range_over_the_middle_atoms_eV": 0.57, "barrier_definition": "The bulk's HSE06 conduction edge, lined up on the electrostatic potential at the slab's middle atoms, less the slab's r²SCAN+rVV10 Fermi level. The range is the span of those atoms' line-ups. That span is between single sites of a thin, relaxed slab, and isn't the mean's error. In 173 test designs the innermost atoms alone moved the mean by at most about 0.25 eV.", "bulk_HSE06_and_r2SCAN_edges_seconds_on_16_CPUs": 60, "crystals": ["HfO₂ is indexed in P21/c, with a = 5.092 Å, b = 5.184 Å, c = 5.259 Å, β = 99.3°, as DFT relaxed it.", "Sb is indexed in R-3m, with a = 4.328 Å, c = 11.344 Å, as DFT relaxed it. It started from the Crystallography Open Database's entry 9009655, which PET-MAD relaxed first."], "structure_relaxed_by_PET_MAD": {"cell_angstrom": [[5.092, 5.184, 0.0], [-15.277, 10.368, 0.0], [0.0, 0.0, 33.18]], "elements": ["O", "O", "O", "O", "O", "O", "O", "O", "O", "O", "Hf", "Hf", "Hf", "Hf", "Hf", "Hf", "Hf", "Hf", "Hf", "Hf", "O", "O", "O", "O", "O", "O", "O", "O", "O", "O", "O", "O", "O", "O", "O", "O", "O", "O", "O", "O", "Hf", "Hf", "Hf", "Hf", "Hf", "Hf", "Hf", "Hf", "Hf", "Hf", "O", "O", "O", "O", "O", "O", "O", "O", "O", "O", "O", "O", "O", "O", "O", "O", "O", "O", "O", "O", "Hf", "Hf", "Hf", "Hf", "Hf", "Hf", "Hf", "Hf", "Hf", "Hf", "O", "O", "O", "O", "O", "O", "O", "O", "O", "O", "O", "O", "O", "O", "O", "O", "O", "O", "O", "O", "Hf", "Hf", "Hf", "Hf", "Hf", "Hf", "Hf", "Hf", "Hf", "Hf", "O", "O", "O", "O", "O", "O", "O", "O", "O", "O", "Sb", "Sb", "Sb", "Sb", "Sb", "Sb", "Sb", "Sb", "Sb", "Sb", "Sb", "Sb", "Sb", "Sb", "Sb", "Sb", "Sb", "Sb", "Sb", "Sb", "Sb", "Sb", "Sb", "Sb", "Sb", "Sb", "Sb", "Sb", "Sb", "Sb", "Sb", "Sb", "Sb", "Sb", "Sb", "Sb", "Sb", "Sb", "Sb", "Sb", "Sb", "Sb", "Sb", "Sb", "Sb", "Sb", "Sb", "Sb", "Sb", "Sb", "Sb", "Sb", "Sb", "Sb"], "positions_angstrom": [[-8.697, 11.882, 5.5], [-3.605, 6.698, 5.5], [-8.697, 6.698, 5.5], [1.488, 1.514, 5.5], [1.488, 6.698, 5.5], [-11.482, 9.35, 5.854], [-1.298, 9.35, 5.854], [-6.39, 9.35, 5.854], [3.794, 4.166, 5.854], [-1.298, 4.166, 5.854], [-9.917, 10.606, 6.414], [-4.824, 5.422, 6.414], [-4.824, 10.606, 6.414], [-15.009, 10.606, 6.414], [0.268, 5.422, 6.414], [-7.562, 13.13, 6.657], [-2.47, 7.946, 6.657], [-7.562, 7.946, 6.657], [2.623, 2.762, 6.657], [-2.47, 2.762, 6.657], [-6.056, 11.913, 7.155], [-0.964, 6.73, 7.155], [-6.056, 6.73, 7.155], [-11.149, 11.913, 7.155], [-0.964, 1.546, 7.155], [-9.146, 14.238, 7.583], [-4.054, 9.055, 7.583], [-9.146, 9.055, 7.583], [1.038, 3.871, 7.583], [-4.054, 3.871, 7.583], [-8.776, 11.57, 8.057], [-3.684, 6.386, 8.057], [-8.776, 6.386, 8.057], [-13.869, 11.57, 8.057], [1.408, 6.386, 8.057], [-11.92, 8.692, 8.587], [-1.736, 8.692, 8.587], [-6.828, 8.692, 8.587], [3.356, 3.508, 8.587], [-1.736, 3.508, 8.587], [-10.248, 7.555, 8.974], [-0.063, 7.555, 8.974], [-5.155, 7.555, 8.974], [-10.248, 12.739, 8.974], [-0.063, 2.372, 8.974], [-13.104, 10.131, 9.362], [-2.92, 10.131, 9.362], [-8.012, 10.131, 9.362], [2.172, 4.947, 9.362], [-2.92, 4.947, 9.362], [-6.357, 11.295, 9.732], [-1.264, 6.111, 9.732], [-6.357, 6.111, 9.732], [-11.449, 11.295, 9.732], [-1.264, 0.927, 9.732], [-9.597, 14.212, 10.377], [-4.505, 9.028, 10.377], [-9.597, 9.028, 10.377], [0.587, 3.844, 10.377], [-4.505, 3.844, 10.377], [-9.129, 11.689, 10.706], [-4.04, 6.503, 10.71], [-9.127, 6.507, 10.707], [1.053, 1.32, 10.711], [1.059, 6.507, 10.704], [-12.333, 9.42, 11.225], [-2.152, 9.422, 11.226], [-7.24, 9.419, 11.226], [2.941, 4.237, 11.226], [-2.147, 4.233, 11.225], [-5.6, 10.589, 11.625], [-0.508, 5.406, 11.623], [-5.607, 5.408, 11.632], [-10.697, 10.594, 11.628], [4.58, 5.405, 11.629], [-8.452, 13.189, 12.008], [-3.365, 8.004, 12.008], [-8.453, 8.01, 12.014], [1.727, 2.824, 12.012], [-3.358, 2.824, 12.011], [-6.789, 12.02, 12.423], [-1.707, 6.833, 12.414], [-6.785, 6.849, 12.437], [-11.888, 12.026, 12.425], [-1.689, 1.661, 12.434], [-9.925, 14.333, 12.936], [-4.847, 9.141, 12.94], [-9.933, 9.153, 12.939], [0.24, 3.958, 12.942], [-4.832, 3.972, 12.936], [-9.56, 11.672, 13.46], [-4.462, 6.486, 13.487], [-9.55, 6.475, 13.451], [0.638, 1.296, 13.483], [0.624, 6.478, 13.437], [-12.64, 8.831, 13.84], [-2.46, 8.834, 13.822], [-7.563, 8.846, 13.855], [2.622, 3.663, 13.831], [-2.463, 3.651, 13.857], [-11.141, 7.578, 14.314], [-0.96, 7.589, 14.304], [-6.043, 7.623, 14.324], [-11.139, 12.806, 14.307], [-0.954, 2.411, 14.327], [-13.84, 10.142, 14.626], [-3.657, 10.15, 14.605], [-8.8, 10.15, 14.626], [1.399, 4.971, 14.608], [-3.69, 4.953, 14.637], [-7.216, 11.389, 15.179], [-2.102, 6.209, 15.18], [-7.194, 6.21, 15.177], [-12.274, 11.41, 15.185], [2.964, 6.202, 15.171], [-10.032, 8.812, 15.508], [-4.958, 3.632, 15.499], [-4.92, 8.884, 15.52], [-10.045, 14.056, 15.504], [0.173, 3.663, 15.521], [4.279, 7.253, 17.929], [8.173, 8.492, 17.878], [1.447, 10.244, 17.87], [5.464, 11.326, 17.79], [-1.442, 13.059, 17.924], [2.544, 14.273, 17.852], [-4.19, 15.986, 17.827], [-5.284, 11.856, 17.841], [-8.178, 14.857, 17.866], [7.662, 10.774, 19.54], [6.593, 6.76, 19.544], [-0.214, 8.469, 19.363], [3.776, 9.663, 19.403], [-3.059, 11.337, 19.568], [0.914, 12.555, 19.468], [-5.838, 14.233, 19.365], [-1.925, 15.422, 19.474], [-4.756, 18.302, 19.403], [6.079, 9.066, 22.388], [4.947, 5.034, 22.388], [3.25, 11.946, 22.388], [2.118, 7.914, 22.388], [0.421, 14.826, 22.388], [-0.711, 10.794, 22.388], [-2.408, 17.706, 22.388], [-3.54, 13.674, 22.388], [-6.369, 16.554, 22.388], [4.382, 7.338, 23.899], [8.342, 8.49, 23.899], [1.552, 10.218, 23.899], [5.513, 11.37, 23.899], [-1.277, 13.098, 23.899], [2.684, 14.25, 23.899], [-4.106, 15.978, 23.899], [-5.237, 11.946, 23.899], [-8.066, 14.826, 23.899], [7.776, 10.794, 26.17], [6.645, 6.762, 26.17], [-0.145, 8.49, 26.17], [3.816, 9.642, 26.17], [-2.974, 11.37, 26.17], [0.987, 12.522, 26.17], [-5.803, 14.25, 26.17], [-1.842, 15.402, 26.17], [-4.672, 18.282, 26.17], [6.079, 9.066, 27.68], [4.947, 5.034, 27.68], [3.25, 11.946, 27.68], [2.118, 7.914, 27.68], [0.421, 14.826, 27.68], [-0.711, 10.794, 27.68], [-2.408, 17.706, 27.68], [-3.54, 13.674, 27.68], [-6.369, 16.554, 27.68]]}, "structure_relaxed_by_DFT": {"cell_angstrom": [[5.092, 5.184, 0.0], [-15.277, 10.368, 0.0], [0.0, 0.0, 33.18]], "elements": ["O", "O", "O", "O", "O", "O", "O", "O", "O", "O", "Hf", "Hf", "Hf", "Hf", "Hf", "Hf", "Hf", "Hf", "Hf", "Hf", "O", "O", "O", "O", "O", "O", "O", "O", "O", "O", "O", "O", "O", "O", "O", "O", "O", "O", "O", "O", "Hf", "Hf", "Hf", "Hf", "Hf", "Hf", "Hf", "Hf", "Hf", "Hf", "O", "O", "O", "O", "O", "O", "O", "O", "O", "O", "O", "O", "O", "O", "O", "O", "O", "O", "O", "O", "Hf", "Hf", "Hf", "Hf", "Hf", "Hf", "Hf", "Hf", "Hf", "Hf", "O", "O", "O", "O", "O", "O", "O", "O", "O", "O", "O", "O", "O", "O", "O", "O", "O", "O", "O", "O", "Hf", "Hf", "Hf", "Hf", "Hf", "Hf", "Hf", "Hf", "Hf", "Hf", "O", "O", "O", "O", "O", "O", "O", "O", "O", "O", "Sb", "Sb", "Sb", "Sb", "Sb", "Sb", "Sb", "Sb", "Sb", "Sb", "Sb", "Sb", "Sb", "Sb", "Sb", "Sb", "Sb", "Sb", "Sb", "Sb", "Sb", "Sb", "Sb", "Sb", "Sb", "Sb", "Sb", "Sb", "Sb", "Sb", "Sb", "Sb", "Sb", "Sb", "Sb", "Sb", "Sb", "Sb", "Sb", "Sb", "Sb", "Sb", "Sb", "Sb", "Sb", "Sb", "Sb", "Sb", "Sb", "Sb", "Sb", "Sb", "Sb", "Sb"], "positions_angstrom": [[-8.697, 11.882, 5.5], [-3.605, 6.698, 5.5], [-8.697, 6.698, 5.5], [1.488, 1.514, 5.5], [1.488, 6.698, 5.5], [-11.482, 9.35, 5.854], [-1.298, 9.35, 5.854], [-6.39, 9.35, 5.854], [3.794, 4.166, 5.854], [-1.298, 4.166, 5.854], [-9.917, 10.606, 6.414], [-4.824, 5.422, 6.414], [-4.824, 10.606, 6.414], [-15.009, 10.606, 6.414], [0.268, 5.422, 6.414], [-7.562, 13.13, 6.657], [-2.47, 7.946, 6.657], [-7.562, 7.946, 6.657], [2.623, 2.762, 6.657], [-2.47, 2.762, 6.657], [-6.056, 11.913, 7.155], [-0.964, 6.73, 7.155], [-6.056, 6.73, 7.155], [-11.149, 11.913, 7.155], [-0.964, 1.546, 7.155], [-9.146, 14.238, 7.583], [-4.054, 9.055, 7.583], [-9.146, 9.055, 7.583], [1.038, 3.871, 7.583], [-4.054, 3.871, 7.583], [-8.776, 11.57, 8.057], [-3.684, 6.386, 8.057], [-8.776, 6.386, 8.057], [-13.869, 11.57, 8.057], [1.408, 6.386, 8.057], [-11.92, 8.692, 8.587], [-1.736, 8.692, 8.587], [-6.828, 8.692, 8.587], [3.356, 3.508, 8.587], [-1.736, 3.508, 8.587], [-10.248, 7.555, 8.974], [-0.063, 7.555, 8.974], [-5.155, 7.555, 8.974], [-10.248, 12.739, 8.974], [-0.063, 2.372, 8.974], [-13.104, 10.131, 9.362], [-2.92, 10.131, 9.362], [-8.012, 10.131, 9.362], [2.172, 4.947, 9.362], [-2.92, 4.947, 9.362], [-6.357, 11.295, 9.732], [-1.264, 6.111, 9.732], [-6.357, 6.111, 9.732], [-11.449, 11.295, 9.732], [-1.264, 0.927, 9.732], [-9.597, 14.212, 10.377], [-4.505, 9.028, 10.377], [-9.597, 9.028, 10.377], [0.587, 3.844, 10.377], [-4.505, 3.844, 10.377], [-9.128, 11.692, 10.686], [-4.04, 6.506, 10.689], [-9.127, 6.509, 10.688], [1.054, 1.323, 10.691], [1.06, 6.51, 10.683], [-12.341, 9.434, 11.225], [-2.16, 9.437, 11.225], [-7.249, 9.434, 11.226], [2.934, 4.251, 11.224], [-2.156, 4.249, 11.225], [-5.6, 10.597, 11.629], [-0.509, 5.415, 11.625], [-5.606, 5.416, 11.633], [-10.697, 10.601, 11.629], [4.581, 5.413, 11.632], [-8.457, 13.191, 12.013], [-3.369, 8.007, 12.014], [-8.457, 8.011, 12.02], [1.723, 2.826, 12.018], [-3.364, 2.825, 12.016], [-6.779, 12.046, 12.382], [-1.697, 6.86, 12.37], [-6.777, 6.872, 12.392], [-11.88, 12.049, 12.381], [-1.682, 1.685, 12.39], [-9.934, 14.344, 12.924], [-4.853, 9.155, 12.932], [-9.945, 9.161, 12.926], [0.23, 3.969, 12.931], [-4.844, 3.98, 12.922], [-9.561, 11.677, 13.42], [-4.463, 6.491, 13.446], [-9.547, 6.482, 13.422], [0.635, 1.3, 13.446], [0.626, 6.484, 13.4], [-12.658, 8.821, 13.839], [-2.478, 8.825, 13.82], [-7.578, 8.831, 13.847], [2.606, 3.653, 13.824], [-2.483, 3.637, 13.852], [-11.141, 7.582, 14.302], [-0.967, 7.585, 14.291], [-6.05, 7.618, 14.311], [-11.152, 12.799, 14.299], [-0.956, 2.414, 14.311], [-13.863, 10.13, 14.624], [-3.678, 10.139, 14.611], [-8.814, 10.149, 14.611], [1.382, 4.968, 14.603], [-3.708, 4.947, 14.625], [-7.209, 11.37, 15.117], [-2.099, 6.185, 15.119], [-7.181, 6.182, 15.117], [-12.276, 11.386, 15.128], [2.973, 6.182, 15.11], [-10.029, 8.795, 15.478], [-4.958, 3.599, 15.467], [-4.929, 8.849, 15.498], [-10.06, 14.026, 15.478], [0.172, 3.639, 15.496], [4.3, 7.228, 17.886], [8.157, 8.518, 17.838], [1.418, 10.291, 17.8], [5.468, 11.353, 17.656], [-1.465, 13.072, 17.896], [2.551, 14.293, 17.794], [-4.226, 16.044, 17.723], [-5.24, 11.839, 17.743], [-8.176, 14.87, 17.822], [7.616, 10.801, 19.468], [6.601, 6.764, 19.513], [-0.208, 8.457, 19.269], [3.779, 9.682, 19.27], [-3.067, 11.332, 19.53], [0.902, 12.585, 19.415], [-5.813, 14.214, 19.249], [-1.954, 15.471, 19.358], [-4.776, 18.319, 19.346], [6.098, 9.077, 22.31], [4.966, 5.045, 22.31], [3.269, 11.957, 22.31], [2.137, 7.925, 22.31], [0.44, 14.836, 22.31], [-0.692, 10.805, 22.31], [-2.389, 17.716, 22.31], [-3.521, 13.685, 22.31], [-6.35, 16.564, 22.31], [4.401, 7.349, 23.821], [8.361, 8.501, 23.821], [1.572, 10.229, 23.821], [5.532, 11.381, 23.821], [-1.258, 13.109, 23.821], [2.703, 14.261, 23.821], [-4.087, 15.988, 23.821], [-5.218, 11.957, 23.821], [-8.047, 14.837, 23.821], [7.795, 10.805, 26.092], [6.664, 6.773, 26.092], [-0.126, 8.501, 26.092], [3.835, 9.653, 26.092], [-2.955, 11.381, 26.092], [1.006, 12.533, 26.092], [-5.784, 14.261, 26.092], [-1.823, 15.413, 26.092], [-4.652, 18.292, 26.092], [6.098, 9.077, 27.602], [4.966, 5.045, 27.602], [3.269, 11.957, 27.602], [2.137, 7.925, 27.602], [0.44, 14.836, 27.602], [-0.692, 10.805, 27.602], [-2.389, 17.716, 27.602], [-3.521, 13.685, 27.602], [-6.35, 16.564, 27.602]]}, "run_times": ["search of a film's placings with PET-MAD (174 atoms): 109 s on 16 vCPUs (AMD EPYC).", "r²SCAN+rVV10 relaxation of a slab, 5 runs (54 to 174 atoms): 58 to 946 s each on 16 vCPUs (AMD EPYC, Intel Xeon).", "r²SCAN+rVV10 levels of a slab (174 atoms): 310 s on 16 vCPUs (AMD EPYC)."]}